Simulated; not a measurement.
{"material": "amorphous SiO₂/largely crystalline HfO₂ with an oxide layer of 75% Lu and 25% Sr", "family": "dipole layers between amorphous silica and largely crystalline hafnia", "design": {"dopant": "Lu", "codopant": "Sr", "share": 25}, "added_cations_1e14_per_cm2": {"Lu": 5.44, "Sr": 1.81}, "method": "Learned potentials made this structure. NEP89 quenched the two films, and PET-MAD relaxed them, and then, with every mass set to 25 u, melted the middle of the stack at 5000 K, held it at 3200 K for 4.5 ps, cooled it to 1400 K in 9 ps and then to 100 K, and relaxed it. r²SCAN at 500 eV (PAW, Γ point, dipole correction) then relaxed it for up to 12 steps, towards 0.12 eV/Å. Atoms tagged 0 stayed where the potentials put them, and those tagged 2 moved as one body. The undoped stacks' and crystalline oxides' values were calculated beforehand in the DFT code, with the same PAW files. A threshold shift is the vacuum step of a blank, which is the same stack with a layer of HfO₂, less this stack's.", "check_against_measurements": "This method missed its check: for six elements, differences between mean shifts were 0.32 V off, where 0.25 was allowed and predicting no change gives 0.44. That supports a large change's direction, and not its size. The other quantities are unchecked. No measured shift was compared for Lu. Measured with Sr alone, in other stacks: the most negative of five caps of unknown dose (Kirsch et al., Applied Physics Letters, 2008), whose shifts were 0.25 to 0.6 V in size (Sivasubramani et al., VLSI Symposium 2007).", "limits": "There is no silicon channel, gate metal or fixed charge, and the layer was put at the interface by hand. The potentials have no explicit long-range electrostatics. PET-MAD's energies favour large dipoles more than r²SCAN's do, so it probably exaggerates differences between layers. The slab's free faces can set its gap. The melt's height is fixed by an assumed volume for each oxide, which the added thickness mostly repeats.", "note": "This is one small glass. Its step scatters from glass to glass by 0.6 to 1.2 V, depending on the layer, so only the mean of many is a prediction. A state's shares are as the DFT code divides it among the atoms, and another division would give other shares.", "zero_of_the_shifts": "The blank only adds HfO₂ to HfO₂, which should shift nothing, yet its vacuum step lies 0.26 ± 0.05 V from that of the stack with no layer, for an unknown cause. So the zero of these shifts is unsure by about that much, and those from the blank were mostly more negative than the measured ones.", "threshold_shift_of_all_cells_V": {"mean": -0.418, "standard_error": 0.079, "cells": 126, "mean_from_the_stack_with_no_layer": -0.154}, "r2SCAN": {"vacuum_step_hafnia_less_silica_eV": 0.713, "slab_gap_eV": 2.697, "highest_filled_state_shares": {"Si": 0.0, "O": 0.94, "Hf": 0.05, "Sr": 0.0, "Lu": 0.01}, "lowest_empty_state_shares": {"Si": 0.42, "O": 0.57, "Hf": 0.0, "Sr": 0.01, "Lu": 0.0}, "threshold_shift_V": -2.221, "largest_force_left_eV_per_angstrom": 0.113, "dopants": {"Lu": {"effective_coordination_number": 5.3, "oxygen_bond_angstrom": 2.195, "share_of_its_oxygens_on_Si": 0.38, "share_of_its_oxygens_on_Hf": 0.67}, "Sr": {"effective_coordination_number": 5.29, "oxygen_bond_angstrom": 2.585, "share_of_its_oxygens_on_Si": 0.45, "share_of_its_oxygens_on_Hf": 0.73}}, "Si_O_Si_bridges": 42, "oxygens_on_one_Si": 11, "O_O_bonds": 0}, "structure_from_the_learned_potentials": {"cell_angstrom": [10.5, 10.5, 29.0], "elements": "Si O O O O O O Si O Si O O Si O Si Si O O O O O O O Si O Si Si Si O Si O O Si O Si O O O Si Si O O O O O O Si Si O O O O O O Si Si O O O O O Si Si O O O O Si O Si O Si O Hf Hf O Hf Hf Hf O O Hf Hf O O Hf Hf O Hf O O O O O O O Hf O Hf Hf O O O Hf O O O O O O Hf O O Hf O O O Hf O O O Hf O O O Hf O Hf O O O O O O O Hf Hf O Hf Hf O O O O O O Sr O Lu O O Lu O Lu Lu Lu Lu O Sr O O O O", "tags": "0001010101010001011001101010100111000001011010011110001100101100101111101222212122212212112121222111122122112211111112222221122111212121122121111111111111111111111", "positions_angstrom": [[4.192, 7.309, 6.188], [10.113, 2.678, 6.864], [5.676, 0.878, 5.066], [3.042, 8.448, 12.642], [7.445, 2.252, 6.572], [2.804, 0.538, 12.921], [2.158, 2.069, 6.343], [2.386, 2.021, 12.467], [2.629, 6.923, 5.961], [8.142, 3.075, 15.338], [1.363, 6.406, 8.289], [2.104, 6.682, 10.751], [7.486, 5.762, 8.523], [6.693, 7.176, 8.41], [5.198, 10.013, 5.886], [8.237, 0.336, 9.744], [8.448, 8.192, 6.322], [7.806, 5.101, 9.956], [7.434, 3.314, 13.901], [10.499, 6.681, 5.921], [5.989, 3.708, 5.199], [0.616, 1.506, 9.944], [10.18, 7.429, 10.406], [3.377, 1.341, 7.139], [0.689, 2.043, 12.44], [1.363, 6.176, 6.661], [10.156, 1.828, 11.189], [5.959, 2.256, 5.949], [8.192, 9.339, 15.707], [1.162, 3.162, 7.025], [6.44, 9.789, 6.907], [5.158, 4.372, 13.626], [0.815, 6.386, 9.812], [6.8, 0.403, 10.477], [8.837, 1.728, 7.169], [5.156, 6.067, 5.829], [8.263, 9.516, 8.725], [6.666, 4.734, 7.569], [5.213, 7.354, 9.026], [9.761, 7.201, 12.007], [4.788, 8.552, 5.282], [3.05, 5.949, 13.073], [4.965, 7.172, 10.513], [4.737, 2.256, 7.049], [9.169, 3.114, 11.175], [1.644, 3.34, 8.58], [6.424, 5.077, 5.975], [5.854, 2.916, 13.657], [2.826, 2.442, 10.948], [9.132, 5.673, 12.109], [1.518, 4.773, 15.4], [8.926, 6.031, 7.839], [8.643, 1.626, 8.777], [3.774, 10.405, 6.555], [2.209, 7.076, 12.349], [9.155, 4.692, 10.822], [4.245, 7.67, 7.786], [7.83, 5.786, 5.474], [4.986, 9.989, 12.025], [1.404, 4.589, 6.338], [8.731, 8.236, 12.581], [6.199, 0.575, 12.002], [8.938, 6.659, 6.329], [8.978, 0.225, 6.557], [1.336, 7.28, 16.97], [2.813, 1.052, 8.636], [0.064, 4.949, 10.047], [2.044, 2.121, 9.564], [9.218, 0.479, 11.105], [3.819, 9.791, 13.16], [5.717, 2.117, 12.21], [8.029, 9.513, 7.115], [9.562, 9.7, 18.154], [9.504, 1.537, 23.507], [4.256, 9.37, 22.406], [0.757, 7.931, 23.93], [6.005, 1.535, 23.507], [0.814, 3.04, 18.609], [9.504, 6.786, 23.506], [5.718, 2.005, 18.597], [2.506, 8.254, 22.113], [7.754, 9.373, 22.409], [2.506, 6.783, 23.503], [4.199, 4.426, 20.251], [0.752, 5.491, 23.872], [0.755, 4.12, 22.404], [9.435, 5.768, 19.785], [7.75, 5.493, 23.879], [2.394, 0.286, 19.766], [2.169, 9.653, 18.144], [7.756, 2.685, 23.933], [7.648, 1.53, 20.072], [6.005, 3.006, 22.118], [5.394, 1.934, 14.833], [7.756, 7.935, 23.934], [4.254, 7.932, 23.932], [7.754, 4.123, 22.407], [0.726, 4.331, 20.336], [7.824, 8.152, 17.387], [6.144, 0.163, 19.613], [9.453, 7.146, 18.119], [2.505, 3.003, 22.112], [4.253, 2.682, 23.932], [3.416, 4.829, 14.798], [7.75, 0.244, 23.882], [9.493, 0.284, 21.922], [4.576, 6.446, 15.313], [6.38, 9.89, 17.692], [0.758, 2.682, 23.931], [2.501, 0.279, 21.921], [2.445, 5.696, 19.873], [7.676, 6.789, 19.914], [2.352, 4.477, 18.299], [4.21, 3.424, 18.367], [8.139, 1.474, 15.646], [4.287, 9.992, 20.174], [9.884, 4.568, 18.131], [0.756, 9.37, 22.405], [9.504, 8.258, 22.118], [6.0, 0.283, 21.922], [0.752, 0.241, 23.874], [4.255, 4.121, 22.405], [2.502, 5.529, 21.92], [7.751, 9.563, 20.25], [0.683, 9.56, 20.301], [6.005, 6.783, 23.506], [5.999, 5.532, 21.92], [5.815, 6.162, 19.766], [2.889, 1.993, 18.847], [0.662, 1.527, 19.947], [4.256, 0.24, 23.877], [0.79, 6.878, 19.89], [6.006, 8.256, 22.118], [6.026, 4.639, 18.496], [9.493, 5.533, 21.921], [7.554, 3.048, 18.704], [9.386, 0.451, 19.854], [9.505, 3.008, 22.118], [2.505, 1.534, 23.504], [0.629, 8.339, 18.496], [4.255, 5.49, 23.876], [8.04, 6.585, 16.07], [8.031, 4.219, 20.231], [9.293, 1.969, 18.295], [2.693, 3.037, 13.659], [3.947, 6.963, 19.455], [3.782, 8.127, 17.008], [4.501, 9.575, 14.61], [0.832, 2.745, 14.839], [7.401, 3.678, 16.644], [0.953, 2.105, 16.809], [6.291, 0.198, 15.534], [9.568, 3.811, 15.216], [10.26, 5.781, 16.397], [9.858, 0.647, 16.606], [8.981, 9.912, 13.811], [6.181, 5.49, 16.448], [0.665, 7.249, 12.863], [5.429, 6.806, 12.971], [0.028, 0.587, 14.616], [6.063, 7.174, 17.8], [7.128, 0.19, 13.275], [4.334, 4.041, 16.473]]}, "structure_after_r2SCAN": {"cell_angstrom": [10.5, 10.5, 29.0], "elements": "Si O O O O O O Si O Si O O Si O Si Si O O O O O O O Si O Si Si Si O Si O O Si O Si O O O Si Si O O O O O O Si Si O O O O O O Si Si O O O O O Si Si O O O O Si O Si O Si O Hf Hf O Hf Hf Hf O O Hf Hf O O Hf Hf O Hf O O O O O O O Hf O Hf Hf O O O Hf O O O O O O Hf O O Hf O O O Hf O O O Hf O O O Hf O Hf O O O O O O O Hf Hf O Hf Hf O O O O O O Sr O Lu O O Lu O Lu Lu Lu Lu O Sr O O O O", "tags": "0001010101010001011001101010100111000001011010011110001100101100101111101222212122212212112121222111122122112211111112222221122111212121122121111111111111111111111", "positions_angstrom": [[4.192, 7.309, 6.188], [10.113, 2.678, 6.864], [5.676, 0.878, 5.066], [2.806, 8.502, 12.23], [7.445, 2.252, 6.572], [2.562, 0.51, 12.888], [2.158, 2.069, 6.343], [2.199, 2.002, 12.439], [2.629, 6.923, 5.961], [7.711, 3.013, 15.158], [1.363, 6.406, 8.289], [1.856, 6.51, 10.77], [7.486, 5.762, 8.523], [6.693, 7.176, 8.41], [5.198, 10.013, 5.886], [8.134, 0.345, 9.695], [8.448, 8.192, 6.322], [7.724, 5.08, 9.949], [7.001, 3.374, 13.752], [10.499, 6.681, 5.921], [5.989, 3.708, 5.199], [0.538, 1.454, 9.875], [9.972, 7.315, 10.215], [3.377, 1.341, 7.139], [0.522, 2.013, 12.349], [1.363, 6.176, 6.661], [10.033, 1.763, 11.101], [5.959, 2.256, 5.949], [7.774, 9.279, 15.394], [1.162, 3.162, 7.025], [6.44, 9.789, 6.907], [4.702, 4.388, 13.5], [0.653, 6.275, 9.735], [6.649, 0.529, 10.258], [8.837, 1.728, 7.169], [5.156, 6.067, 5.829], [8.263, 9.516, 8.725], [6.666, 4.734, 7.569], [5.213, 7.354, 9.026], [9.514, 7.192, 11.813], [4.788, 8.552, 5.282], [2.628, 6.128, 13.195], [4.924, 7.138, 10.499], [4.737, 2.256, 7.049], [9.022, 3.031, 11.108], [1.644, 3.34, 8.58], [6.424, 5.077, 5.975], [5.444, 2.955, 13.45], [2.702, 2.434, 10.948], [9.175, 5.586, 12.052], [1.062, 4.665, 15.262], [8.926, 6.031, 7.839], [8.643, 1.626, 8.777], [3.774, 10.405, 6.555], [1.899, 7.163, 12.268], [9.068, 4.606, 10.774], [4.245, 7.67, 7.786], [7.83, 5.786, 5.474], [4.638, 10.198, 11.597], [1.404, 4.589, 6.338], [8.313, 8.113, 12.234], [5.908, 0.703, 11.724], [8.938, 6.659, 6.329], [8.978, 0.225, 6.557], [0.818, 7.082, 16.808], [2.813, 1.052, 8.636], [-0.084, 4.822, 9.883], [1.98, 2.09, 9.553], [9.098, 0.408, 11.052], [3.617, 9.785, 12.803], [5.45, 2.247, 11.942], [8.029, 9.513, 7.115], [9.026, 9.498, 17.887], [8.97, 1.28, 23.295], [3.723, 9.114, 22.194], [0.224, 7.675, 23.719], [5.471, 1.278, 23.296], [0.307, 2.836, 18.416], [8.97, 6.53, 23.294], [5.21, 1.792, 18.369], [1.972, 7.997, 21.902], [7.22, 9.116, 22.198], [1.972, 6.526, 23.291], [3.651, 4.172, 20.06], [0.218, 5.234, 23.661], [0.222, 3.863, 22.193], [8.924, 5.543, 19.612], [7.216, 5.236, 23.668], [1.858, 0.081, 19.562], [1.592, 9.478, 17.935], [7.222, 2.429, 23.721], [7.126, 1.302, 19.865], [5.472, 2.749, 21.906], [4.983, 1.839, 14.503], [7.223, 7.678, 23.722], [3.721, 7.675, 23.72], [7.22, 3.866, 22.196], [0.217, 4.098, 20.13], [7.361, 8.071, 17.111], [5.624, -0.045, 19.384], [8.864, 6.954, 17.948], [1.972, 2.746, 21.901], [3.719, 2.426, 23.72], [2.977, 4.797, 14.757], [7.217, -0.013, 23.67], [8.96, 0.027, 21.71], [4.149, 6.39, 15.355], [5.884, 9.738, 17.389], [0.224, 2.425, 23.719], [1.967, 0.022, 21.709], [1.932, 5.467, 19.675], [7.207, 6.517, 19.935], [1.847, 4.261, 18.092], [3.708, 3.218, 18.203], [7.696, 1.411, 15.411], [3.765, 9.762, 19.9], [9.403, 4.371, 17.929], [0.222, 9.113, 22.193], [8.97, 8.001, 21.906], [5.467, 0.026, 21.71], [0.218, -0.016, 23.663], [3.721, 3.864, 22.193], [1.968, 5.272, 21.708], [7.212, 9.331, 19.98], [0.132, 9.332, 20.085], [5.472, 6.527, 23.295], [5.466, 5.275, 21.708], [5.363, 5.971, 19.64], [2.384, 1.777, 18.659], [0.134, 1.304, 19.732], [3.722, -0.016, 23.666], [0.278, 6.65, 19.678], [5.472, 8.0, 21.906], [5.542, 4.438, 18.378], [8.959, 5.276, 21.709], [7.051, 2.828, 18.505], [8.861, 0.228, 19.638], [8.971, 2.751, 21.906], [1.972, 1.277, 23.293], [0.078, 8.122, 18.307], [3.721, 5.233, 23.664], [7.507, 6.523, 15.784], [7.561, 3.95, 20.024], [8.781, 1.747, 18.078], [2.4, 3.019, 13.632], [3.448, 6.732, 19.278], [3.383, 8.015, 17.08], [4.413, 9.37, 14.14], [0.433, 2.643, 14.672], [6.977, 3.574, 16.481], [0.477, 1.923, 16.604], [5.903, 0.116, 15.264], [9.152, 3.707, 15.032], [9.772, 5.608, 16.219], [9.382, 0.482, 16.362], [8.609, 9.814, 13.49], [5.732, 5.364, 16.382], [0.359, 7.554, 12.685], [5.083, 6.857, 13.092], [-0.424, 0.517, 14.354], [5.708, 7.037, 17.764], [6.804, 0.211, 12.968], [3.906, 3.898, 16.329]]}, "run_times": ["melt and quench of 2 cells with the learned potential PET-MAD, 64 runs (163 atoms): 2,035 to 5,457 s each on 4 vCPUs (AMD EPYC, Intel Xeon).", "r²SCAN relaxation, 127 runs (163 atoms): 138 to 1,285 s each on 16 vCPUs (AMD EPYC, Intel Xeon).", "HSE06 single point, 4 runs (163 atoms): 678 to 1,212 s each on 16 vCPUs (Intel Xeon)."]}